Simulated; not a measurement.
{"formula": "CoZn3", "space_group": "P6_3/mmc", "property": "magnetic ground state among collinear orders", "method": {"name": "r²SCAN", "program": "dft", "known_error": "On metals of V to Ni other than oxides and halides in our tests, it told rightly whether a magnet has a net moment or is an antiferromagnet in 82 of 96, made strong magnets' net moments 14% too large on average, and gave moments to 13 of 22 that have no magnetic order. Its competing phases and elements may have used any of our builds. Put on one zero, their energies agreed within 0.13 meV per atom in nine of ten, but about one magnetic run in fifty ended in another state."}, "notes": ["The moments are spins alone, and a site's is that within a sphere whose radius is about 0.4 of its atom's shortest bond.", "r²SCAN puts the magnetic metals Cr, Fe and Co too low in energy beside many of their compounds, so one that has been made can seem unstable, most of all where that element is among its competing phases.", "Plain r²SCAN's moments in the antiferromagnetic metals that we tested were about right where the measured ones are large, but 1 to 2 μB too high where those are about 2 μB or less. Plain r²SCAN also gives moments, small or large, to many metals that have no magnetic order."], "caution": "Some of these results are doubtful; see the notes after them.", "values": {"magnetic_order": "antiferromagnetic", "kind_of_order_is_decided_in_this_method": true, "net_moment_μB_per_formula_unit": 0.0, "site_moments_μB": {"Co": [1.5, -1.5]}, "list_of_orders": [{"order": "the ground state's order (spins opposed in half of the Co–Co pairs at 3.69 Å and none at 5.24 Å)", "energy_meV_per_magnetic_atom": -52}, {"order": "spins opposed in all of the Co–Co pairs at 3.69 Å and none at 5.24 Å (1.2 μB on Co)", "energy_meV_per_magnetic_atom": -26}, {"order": "parallel spins (1.0 μB on Co)", "energy_meV_per_magnetic_atom": 0}, {"order": "spins opposed in 2/3 of the Co–Co pairs at 3.69 Å and 2/3 at 5.24 Å (1.2 μB on Co)", "energy_meV_per_magnetic_atom": 5.0}]}, "structure": {"cell": {"a": 5.274, "c": 4.252}, "sites": [["Co", "2c", "1/3", "2/3", 0.25], ["Zn", "6h", 0.8299, 0.6598, 0.25]], "relaxed_in": "r²SCAN", "starting_structure": "a calculated one from the Alexandria database"}, "ground_state": {"method": "r²SCAN", "program": "dft", "energy_above_hull_meV_per_atom": 58}, "notes_on_the_results": {"notes": ["By their coarse meshes of k-points, the list's energies can be several meV off.", "Another structure of this formula, one from the Materials Project in space group I4/mmm, lies 24 meV per atom below the crystal.", "Spins are opposed in half of the Co–Co pairs at 3.71 Å and in all at 4.25 Å. The spins form (001) layers 2.1 Å apart, two up and two down.", "This is the lowest state found from seven collinear starts. The list's distances and energies, per Co, are from rougher runs with fewer k-points, on the structure to which parallel spins first relaxed. With the two compared states relaxed and with the full k-points, this state lies 67 meV per Co below parallel spins. The list leaves out further states, from +5.0 up.", "Parallel spins gain 16.9 meV per Co by a distortion that changes the crystal's symmetry, to which an opposed order led, and the comparison allows for that.", "In its magnetic order, a distortion shifts atoms by up to 0.09 Å, which is averaged out in the structure that is given."]}}